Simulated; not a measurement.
{"formula": "TiCu2Au3", "space_group": "P4/mmm", "property": "magnetic ground state among collinear orders", "method": {"name": "r²SCAN", "program": "dft", "known_error": "On metals with no moment on V to Ni or in an f shell in our tests, it told rightly whether a magnet has a net moment or is an antiferromagnet in 4 of 7, gave moments to 7 of 18 that have no magnetic order, and made weak magnets' moments several times too large. Its competing phases and elements may have used any of our builds. Put on one zero, their energies agreed within 0.13 meV per atom in nine of ten, but about one magnetic run in fifty ended in another state."}, "notes": ["The moments are spins alone, and a site's is that within a sphere whose radius is about 0.4 of its atom's shortest bond.", "The values with spin–orbit coupling rest on a further run, with no atom moved and the spins started along c. All the others leave it out.", "The polarisation is averaged over about 0.1 eV.", "r²SCAN can give a metal moments that are too large, or that the real one lacks, and can choose the wrong order."], "caution": "Some of these results are doubtful; see the notes after them.", "structure": {"cell": {"a": 3.055, "c": 9.851}, "sites": [["Ti", "1a", 0, 0, 0], ["Cu", "2g", 0, 0, 0.344], ["Au", "1d", 0.5, 0.5, 0.5], ["Au", "2h", 0.5, 0.5, 0.1826]], "relaxed_in": "r²SCAN", "starting_structure": "a calculated one from the Alexandria database"}, "values": {"magnetic_order": "ferromagnetic", "kind_of_order_is_decided_in_this_method": false, "net_moment_μB_per_formula_unit": 0.95, "magnetisation_T": 0.12, "site_moments_μB": {"Ti": 0.73}, "spin_polarisation_at_fermi_level_percent": 30, "with_spin_orbit": {"sizes_of_spin_moments_μB": {"Ti": 0.7}, "net_spin_moment_μB_per_formula_unit": 0.89}, "without_it_on_the_same_k_points": {"sizes_of_spin_moments_μB": {"Ti": 0.71}, "net_spin_moment_μB_per_formula_unit": 0.89}, "list_of_orders": [{"order": "parallel spins", "energy_meV_per_magnetic_atom": 0}, {"order": "spins opposed in none of the Ti–Ti pairs at 3.05 Å, none at 4.32 Å and all at 9.85 Å", "energy_meV_per_magnetic_atom": 4.3}, {"order": "spins opposed in 1/4 of the Ti–Ti pairs at 3.05 Å, half at 4.32 Å and none at 9.85 Å", "energy_meV_per_magnetic_atom": 16.6}, {"order": "spins opposed in half of the Ti–Ti pairs at 3.05 Å, half at 4.32 Å and none at 9.85 Å", "energy_meV_per_magnetic_atom": 42}, {"order": "spins opposed in all of the Ti–Ti pairs at 3.05 Å, none at 4.32 Å and all at 9.85 Å (0.4 μB on Ti)", "energy_meV_per_magnetic_atom": 122}]}, "ground_state": {"method": "r²SCAN", "program": "dft", "energy_above_hull_meV_per_atom": 64}, "notes_on_the_results": {"notes": ["By their coarse meshes of k-points, the list's energies can be several meV off.", "The magnetic order is undecided, since the lowest states are too close to rank with confidence. One of them has opposed spins and no net moment, and the values are for another.", "This is the lowest state found from nine collinear starts. The list's distances and energies, per Ti, are from rougher runs with fewer k-points, on the structure relaxed from parallel spins. With the full k-points, and relaxed only where that promised a gain, the best other state lies 0.9 meV per Ti higher. The list leaves out further states, from +59 up."]}}